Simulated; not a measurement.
{"formula": "Y3RhAu2In3", "space_group": "P-62m", "property": "Mössbauer parameters", "of": {"nucleus": "197Au"}, "method": {"name": "r²SCAN", "program": "dft", "known_error": "Those of linear gold(I) were 11 to 38% too small, and those of square-planar gold(III) up to 1.9 mm/s off, most of all where the measured one is near zero."}, "notes": ["Spin–orbit coupling is left out, which can move the gradients at and beside Au and In. In our tests it moved some heavy elements' by next to nothing, and Bi's in Bi₂Se₃ by over half.", "The line was fitted to shifts from −1.47 to +2.45 mm/s, so one outside that range may be further off."], "structure": {"cell": {"a": 7.698, "c": 3.895}, "sites": [["Y", "3f", 0.4018, 0, 0], ["Rh", "1a", 0, 0, 0], ["Au", "2d", "1/3", "2/3", 0.5], ["In", "3g", 0.7478, 0, 0.5]], "relaxed_in": "r²SCAN", "starting_structure": "a calculated one from the Open Quantum Materials Database"}, "values": {"sites": {"Au": {"isomer_shift_mm_per_s": null, "quadrupole_splitting_mm_per_s": 2.9, "Vzz_1e21_V_per_m2": 27.4, "asymmetry": 0, "Vzz_axis": "along c"}}}, "ground_state": {"method": "r²SCAN", "program": "dft", "energy_above_hull_meV_per_atom": 0, "magnetic_order": "none"}, "notes_on_the_results": {"notes": ["The parameters are for atoms at rest. Velocities are for the γ ray of 77.3 keV. The splitting has the sign of eQVzz, for the ground level's tabulated quadrupole moment Q of +547 mb (Stone, IAEA, INDC(NDS)-0833, 2021).", "At Au the isomer shift comes out as +5.66 mm/s.", "By Löwdin's projections in the DFT code, Au's d orbitals hold 9.55 electrons, and dxy + dx²−y² − (dxz + dyz)/2 − dz² is −0.01, with z along the axis of Vzz. These counts move charge from anions to cations, so they compare only between sites with like neighbours, and to about 0.03 electron. A positive imbalance makes Vzz more positive, but uneven p orbitals, which aren't counted, often outweigh it.", "The isomer shift is against a source in Pt, from the density at the nucleus by a straight line that is fitted to the measured shifts of 12 sites. It misses those by nearly a fifth of their range, so the shift isn't given as a value."]}, "run_times": {"this_property": ["r²SCAN single point with electric field gradients (9 atoms, 2,541 k-points): 2.7 min on 4 vCPUs (Intel Xeon).", "r²SCAN single point with electric field gradients on a coarser k-mesh as a check (9 atoms, 1,296 k-points): 44 s on 4 vCPUs (Intel Xeon).", "r²SCAN single point (9 atoms, 637 k-points): 36 s on 4 vCPUs (AMD EPYC).", "Together these used 16 vCPU-minutes."]}}